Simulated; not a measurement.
{"formula": "BaCuScS3", "space_group": "Cmcm", "property": "dielectric response", "method": {"name": "r²SCAN perturbation theory, at 0 K", "program": "dft", "known_error": "In our tests against measurements, in r²SCAN, electronic permittivities over 5, in transition metals' compounds, were typically 16% too high (12 crystals), and static ones under 20 in those compounds were 13% off (10, mostly measured at room temperature)."}, "notes": ["In our tests on crystals that have gaps under 1.5 eV and no Pb or Bi, the electronic permittivity was up to 40% off.", "Our six compounds of Cu had electronic permittivities 15 to 38% too high.", "The indices and the reflectance, at normal incidence, hold well below the gap and above the vibrations, and the polarisability is by Clausius and Mossotti's relation. A single permittivity is a mean over directions, and the single index and the reflectance follow from the mean electronic permittivity. The principal indices are listed lowest first, and the birefringence is their spread.", "Tensors have x along a and y in the plane of a and b, and a Born tensor is that of the atom at its site's listed position, with a row for each direction of the field. An element's sites are numbered in the structure's order.", "The listed frequencies are harmonic, at Γ and transverse, with each degenerate set given once. Stability away from Γ wasn't calculated.", "The remaining notes are on the crystal's structure and ground state.", "r²SCAN puts Cu's and Ag's filled d levels too high, so such a compound's gap is typically 0.6 to 1.1 eV too narrow, and can close."], "structure": {"cell": {"a": 3.894, "b": 13.443, "c": 9.805}, "sites": [["Ba", "4c", 0, 0.256, 0.25], ["Cu", "4c", 0, 0.5329, 0.25], ["Sc", "4a", 0, 0, 0], ["S", "4c", 0, 0.9375, 0.25], ["S", "8f", 0, 0.3732, 0.5544]], "relaxed_in": "r²SCAN", "starting_structure": "a calculated one from the Materials Project"}, "values": {"static_permittivity": 17.5, "electronic_permittivity": 6.88, "ionic_permittivity": 10.6, "refractive_index": 2.62, "principal_refractive_indices": [2.451, 2.684, 2.727], "birefringence": 0.276, "reflectance_below_the_gap": 0.201, "electronic_polarisability_Å3_per_formula_unit": 20.3, "static_permittivity_tensor": [[19.8, 0, 0], [0, 13.6, 0], [0, 0, 19.0]], "electronic_permittivity_tensor": [[7.21, 0, 0], [0, 6.01, 0], [0, 0, 7.44]], "born_charges_e": [{"site": "Ba", "mean": 2.98, "tensor": [[2.5, 0, 0], [0, 3.86, 0], [0, 0, 2.58]]}, {"site": "Cu", "mean": 0.18, "tensor": [[0.21, 0, 0], [0, 0.19, 0], [0, 0, 0.16]]}, {"site": "Sc", "mean": 3.96, "tensor": [[4.71, 0, 0], [0, 2.21, 0.13], [0, 0.21, 4.95]]}, {"site": "S1", "mean": -2.29, "tensor": [[-1.73, 0, 0], [0, -1.73, 0], [0, 0, -3.4]]}, {"site": "S2", "mean": -2.42, "tensor": [[-2.84, 0, 0], [0, -2.26, 0.23], [0, 0.38, -2.14]]}], "infrared_active_frequencies_cm-1": [74, 91, 103, 118, 135, 139, 144, 188, 215, 236, 259, 273, 279, 281, 296, 316], "permittivity_that_each_adds": [0.61, 0.22, 0.01, 1.22, 0.31, 0.43, 0.68, 3.89, 0.0, 2.23, 0.18, 0.09, 0.64, 0.0, 0.07, 0.0], "other_optical_frequencies_cm-1": [65, 73, 87, 94, 102, 112, 115, 184, 194, 196, 229, 240, 264, 269, 280, 310, 310], "highest_polar_longitudinal_frequency_cm-1": 348}, "ground_state": {"method": "r²SCAN", "program": "dft", "energy_above_hull_meV_per_atom": 0, "magnetic_order": "none"}, "notes_on_the_results": {"notes": ["Of the 10.6 that the ions add to the mean permittivity, 3.89 comes from the vibration at 188 cm⁻¹ (kinetic energy 58% S and 40% Sc), 2.23 from that at 236 cm⁻¹ (47% S and 45% Sc) and 1.22 from that at 118 cm⁻¹ (49% Cu and 42% Ba). The lowest vibration that adds 0.1 or more is at 74 cm⁻¹ (50% Ba, 19% Cu, 19% S and 13% Sc), and adds 0.61. The polar vibrations' mean frequency, weighted by what each adds and taken over inverse squares, is 151 cm⁻¹.", "The lowest optical vibration's kinetic energy is 68% Ba and 24% Cu, and the highest one's 59% S and 37% Sc.", "The structure's symmetry forbids piezoelectricity."]}, "run_times": {"this_property": ["r²SCAN DFPT Γ-point phonons, permittivity and Born charges with their ground state (12 atoms, 96 k-points, 96-point k-mesh for the field's response in a reduced basis): 13 min on 16 vCPUs (AMD EPYC)."]}}